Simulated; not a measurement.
{"formula": "Zr5Ge3", "space_group": "P6_3/mcm", "property": "relaxed structure and ground state", "method": {"name": "r²SCAN", "program": "dft", "in_general": "The crystal is relaxed with density functional theory in a plane-wave PAW code, using r²SCAN, a meta-GGA functional, with spin. DFT starts from a learned potential's guess (PET-MAD or PET-OMat) where that lies near the starting structure, and from the starting structure too where the guess goes far. A few collinear magnetic orders are tried wherever a moment survives, and the relaxation keeps the starting symmetry unless such an order lowers it. All this is at 0 K, for perfectly ordered crystals, without zero-point energy, spin–orbit coupling, a Hubbard U or long-range dispersion forces."}, "values": {"volume_Å3_per_atom": 19.86, "density_g_per_cm3": 7.05, "formation_energy_eV_per_atom": -0.874, "cohesive_energy_eV_per_atom": 5.89, "band_gap_eV": 0.0, "magnetic_order": "none"}, "structure": {"cell": {"a": 8.081, "c": 5.617}, "sites": [["Zr", "4d", "1/3", "2/3", 0], ["Zr", "6g", 0.2544, 0, 0.25], ["Ge", "6g", 0.6125, 0, 0.25]], "relaxed_in": "r²SCAN", "starting_structure": "a calculated one from the Materials Project", "before_relaxation": {"space_group": "P6_3/mcm", "cell": {"a": 8.077, "c": 5.62}, "sites": [["Zr", "4d", "1/3", "2/3", 0], ["Zr", "6g", 0.2541, 0, 0.25], ["Ge", "6g", 0.6119, 0, 0.25]]}}, "notes_on_the_results": {"notes": ["Relaxed Zr₅Ge₃: space group P6_3/mcm, 16 atoms in the primitive cell, 19.86 Å³ per atom, 7.05 g/cm³", "Neighbours: Zr1 has 8 Zr (2 at 2.81 and 6 at 3.37 Å) and 6 Ge at 2.87 Å. Zr2 has 5 Ge (2 at 2.76, 1 at 2.89 and 2 at 3.01 Å) and 10 Zr (4 at 3.37, 4 at 3.48 and 2 at 3.56 Å). Ge has 9 Zr at 2.76 to 3.01 Å. The shortest Ge–Ge distance is 3.35 Å.", "Formation energy: −0.874 eV per atom, from ω-Zr (space group P6/mmm, lower in r²SCAN than its usual form) and Ge (space group Fd-3m).", "Magnetism: no moments. No lower state came from starting with parallel spins.", "Band gap (r²SCAN): none, so it is a metal. The density of states at the Fermi level, averaged over about 0.1 eV, is 0.42 per eV per atom."]}, "run_times": {"this_calculation": ["r²SCAN single point, 5 runs (16 atoms): from 8 s (36 k-points, spin-polarised) to 68 s (324 k-points) on 4 vCPUs, summing to 2.5 min.", "r²SCAN relaxation, 2 runs (16 atoms): 28 s (175 k-points, 5 steps) and 57 s (324 k-points, 3 steps) on 4 vCPUs (Intel Xeon).", "r²SCAN single point with band energies (16 atoms, 175 k-points, bands at 78 k-points): 25 s on 4 vCPUs (AMD EPYC 9R45).", "Together these used 17 vCPU-minutes."]}}